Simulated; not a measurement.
{"formula": "EuS", "space_group": "Fm-3m", "property": "the optical frequencies, with the atoms that move in each", "method": {"name": "lattice dynamics at Γ, starting from the crystal as relaxed in optB88-vdW", "program": "VASP 6.6.1", "run_in": "optB88-vdW", "as_run": ["VASP calculated the vibrations at Γ from displacements in optB88-vdW, for the relaxed crystal, in its magnetic order."], "in_general": "The harmonic frequencies at the zone centre of the primitive cell are calculated in the ground state's own method and magnetic order, for a metal or an insulator. They leave out the longitudinal shift, anharmonicity and the rest of the zone, so they can't show that a crystal is stable. Against 15 or more crystals' measurements, r²SCAN's and HSE06's highest frequency was typically 2 or 3% off, more if soft. Our DFT code gives the force constants, or VASP the forces on displaced atoms, from which our own scripts take them. The scripts impose the crystal's symmetry and the acoustic sum rule, and find the modes.", "caveats": ["The ground state's runs didn't search the filling of the open d or f shell, so a state of lower energy, perhaps with a gap, may have been missed."]}, "notes": ["VASP calculated the vibrations at Γ from displacements in optB88-vdW, for the relaxed crystal, in its magnetic order."], "structure": {"cell": {"a": 5.831}, "sites": [["Eu", "4a", 0, 0, 0], ["S", "4b", 0.5, 0.5, 0.5]], "relaxed_in": "optB88-vdW", "starting_structure": "a measured one from the Crystallography Open Database"}, "values": {"lowest_optical_vibration_at_Γ_in_cm⁻¹": 206, "highest_vibration_at_Γ_without_the_longitudinal_shift_in_cm⁻¹": 206}, "notes_on_the_results": {"notes": ["Optical vibrations at Γ in cm⁻¹: 206 (×3). Its kinetic energy is 83% S and 17% Eu.", "Each element's frequency in cm⁻¹, if one of its atoms moved in every primitive cell, all in step, with the other atoms held, as a root mean square over sites and directions: Eu 86 and S 187. The root mean square of all the frequencies at Γ, with the three acoustic ones as zero, is 146 cm⁻¹."]}, "run_times": {"this_calculation": ["VASP, optB88-vdW forces in one displaced cell for Γ phonons, 2 runs (2 atoms, 16×16×16 k-mesh, spin-polarised): 3.6 min each on 16 vCPUs (AMD EPYC)."]}}